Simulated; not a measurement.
{"formula": "Ni4Cu5", "space_group": "I4/mmm", "property": "magnetic ground state among collinear orders", "method": {"name": "r²SCAN", "program": "dft", "known_error": "On metals of V to Ni other than oxides and halides in our tests, it told rightly whether a magnet has a net moment or is an antiferromagnet in 82 of 96, made strong magnets' net moments 14% too large on average, and gave moments to 13 of 22 that have no magnetic order. Its competing phases and elements may have used any of our builds. Put on one zero, their energies agreed within 0.13 meV per atom in nine of ten, but about one magnetic run in fifty ended in another state."}, "notes": ["The moments are spins alone, and a site's is that within a sphere whose radius is about 0.4 of its atom's shortest bond.", "Plain r²SCAN's moments in the antiferromagnetic metals that we tested were about right where the measured ones are large, but 1 to 2 μB too high where those are about 2 μB or less. Plain r²SCAN also gives moments, small or large, to many metals that have no magnetic order."], "caution": "Some of these results are doubtful; see the notes after them.", "values": {"magnetic_order": "antiferromagnetic", "kind_of_order_is_decided_in_this_method": true, "net_moment_μB_per_formula_unit": 0.0, "site_moments_μB": {"Ni": [0.5, -0.5]}, "list_of_orders": [{"order": "the ground state's order (spins opposed in none of the Ni–Ni pairs at 2.40 Å, none at 3.54 Å and half at 3.58 Å)", "energy_meV_per_magnetic_atom": -6.2}, {"order": "parallel spins", "energy_meV_per_magnetic_atom": 0}, {"order": "spins opposed in none of the Ni–Ni pairs at 2.40 Å, none at 3.54 Å and all at 3.58 Å", "energy_meV_per_magnetic_atom": 1.6}, {"order": "spins opposed in all of the Ni–Ni pairs at 2.40 Å and all at 3.54 Å (0.3 μB on only half of the Ni)", "energy_meV_per_magnetic_atom": 14.8}]}, "structure": {"cell": {"a": 7.461, "c": 3.551}, "sites": [["Ni", "8i", 0.3397, 0, 0], ["Cu", "2a", 0, 0, 0], ["Cu", "8h", 0.3325, 0.3325, 0]], "relaxed_in": "r²SCAN", "starting_structure": "a calculated one from the Alexandria database"}, "ground_state": {"method": "r²SCAN", "program": "dft", "energy_above_hull_meV_per_atom": 44}, "notes_on_the_results": {"notes": ["By their coarse meshes of k-points, the list's energies can be several meV off.", "Spins are parallel out to 3.55 Å, and opposed in half of the Ni–Ni pairs at 3.58 Å and in none at 4.28 Å. The spins form (110) layers 1.7 to 3.6 Å apart, two up and two down. DFT often gives a metal weak moments that the real one lacks, so this one's may not be real.", "This is the lowest state found from 15 collinear starts. The list's distances and energies, per Ni, are from rougher runs with fewer k-points, on the structure relaxed from parallel spins. With the two compared states relaxed and with the full k-points, this state lies 4.9 meV per Ni below parallel spins. The list leaves out the state without moments, which lies at +16.3.", "In its magnetic order, a distortion strains the crystal by up to 0.3%, which is averaged out in the structure that is given."]}}